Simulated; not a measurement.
{"formula": "La8IrPd2", "space_group": "C2/m", "property": "magnetic moments under pressure", "method": {"name": "r²SCAN, from cells of slightly less and more volume with the shape and atoms relaxed, at 0 K", "program": "dft", "known_error": "In our tests of r²SCAN on three strongly magnetic metals, the net moment's fall with pressure was within 12% of the measured one in two of them, but three times too small in YFe₂, and in 29 crystals whose d ln m/d ln V was 1 or more, another meta-GGA found no magnetic order in half, and typically differed by a factor of two in the rest."}, "notes": ["The values leave out spin–orbit coupling."], "caution": "The crystal's structure or ground state is in some doubt; see the notes after the results.", "values": {"log_moment_slope_with_log_volume": 1.59, "hydrostatic_bulk_modulus_GPa": 29.4}, "structure": {"cell": {"a": 19.152, "b": 4.059, "c": 9.334, "beta": 94.17}, "sites": [["La", "4i", 0.0943, 0, 0.5348], ["La", "4i", 0.1538, 0, 0.9769], ["La", "4i", 0.277, 0, 0.6653], ["La", "4i", 0.4895, 0, 0.7909], ["Ir", "2a", 0, 0, 0], ["Pd", "4i", 0.3313, 0, 0.2607]], "relaxed_in": "r²SCAN", "starting_structure": "a calculated one from the Alexandria database"}, "ground_state": {"method": "r²SCAN", "program": "dft", "energy_above_hull_meV_per_atom": 35, "magnetic_order": "ferromagnetic", "kind_of_order_is_decided_in_this_method": false}, "notes_on_the_results": {"notes": ["With 2% less and more volume (steps of 0.02 in ln V), and the shape and atoms relaxed, in the same magnetic order, the pressure changes by +0.61 and −0.57 GPa, which is a bulk modulus of 29.4 GPa. Each 1% of volume changes a by 0.40%, b by 0.17% and c by 0.43%, and the angles too.", "The integral of the spin density's size, which is 0.33 μB per atom, changes by −3.70% when squeezed and by +2.67% when stretched, so d ln m/d ln V is 1.59. The net moment changes by +0.106 and −0.102 μB per formula unit.", "The remaining notes are on the crystal's structure and ground state.", "The magnetic order is undecided, since the lowest states are too close to rank with confidence. DFT often gives a metal weak moments that the real one lacks, so this one's may not be real."]}, "run_times": {"this_property": ["r²SCAN relaxation in a fixed cell, 9 runs (11 atoms, 240 k-points, spin-polarised): from 3.3 min (3 steps) to 7.1 min (4 steps) on 16 vCPUs (Intel Xeon), summing to 42 min."]}}